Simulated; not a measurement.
{"formula": "As2O5", "space_group": "P4_12_12", "property": "point defect", "of": {"defect": "interstitial H"}, "method": {"name": "r²SCAN supercell at one k-point, searched from several starting structures in PBEsol, corrected for its size, and set against HSE06's band edges", "program": "VASP 6.6.1, with our DFT code for the band edges and the permittivity, and pydefect 0.10.1 for the correction"}, "notes": ["Charges from +1 to −1 were calculated, in a supercell of 84 atoms whose images lie 9.8 Å apart. There, at one mean-value k-point, away from Γ, VASP relaxed eleven defect structures with PBEsol, and then, with r²SCAN, the best at each charge that the defect held. A relaxation stops, often at its first step in the second functional, once it is predicted to gain under 4 meV more in the first or 8 meV in the second, and that gain is counted. One that runs out of steps may have up to 50 meV left. The size correction (after Kumagai and Oba) uses a static permittivity of 8.1 to 10.7 by axis.", "Only its likeliest places were calculated, so a lower one may have been missed. Only the nearest neighbours are listed, so longer bonds may be left out. HSE06 often makes so wide a gap too narrow, by a few tenths of an eV or, in the widest, by over 2 eV, so levels may lie further from one edge or both than is given, and one just inside the true gap may be missed. The edges' error also passes into the formation energies of charged states, and of those with a shallow or localised carrier.", "The remaining notes are on the crystal's structure and ground state.", "A measured crystal that otherwise matches it is reported with a distortion to a lower symmetry, which the calculated one lacks.", "The gap in r²SCAN is typically 20 to 30% too narrow, by our tests."], "caution": "Some of these results are doubtful; see the notes after them.", "structure": {"cell": {"a": 8.609, "c": 4.634}, "sites": [["As", "4a", 0.0978, 0.0978, 0], ["As", "4a", 0.7159, 0.7159, 0], ["O", "4a", 0.4444, 0.4444, 0], ["O", "8b", 0.0244, 0.7552, 0.6742], ["O", "8b", 0.1554, 0.264, 0.7692]], "relaxed_in": "r²SCAN", "starting_structure": "a measured one from the Crystallography Open Database"}, "values": {"host_band_gap_eV": 3.69, "stable_charges": [1, 0], "further_charges_may_be_stable": true, "transition_levels": [{"charges": "+1/0", "above_valence_band_eV": null, "below_conduction_band_eV": null}], "formation_energy_with_fermi_level_at_valence_band_top_eV": {"+1": -1.77, "0": null}, "formation_energy_with_fermi_level_in_mid_gap_eV": 0.07, "growth_for_these_energies": {"chemical_potentials_from_elements_at_0_K_eV": {"H": -1.16}, "in_equilibrium_with": ["solid AsO₂ from the Materials Project", "solid HAs₃O₆ from the Materials Project"]}, "unpaired_electrons": {"+1": 0, "0": 1}}, "ground_state": {"method": "r²SCAN", "program": "our DFT code", "energy_above_hull_meV_per_atom": 0, "magnetic_order": "none"}, "notes_on_the_results": {"notes": ["Aligned by the mean electrostatic potential, HSE06's valence-band top lies 0.91 eV below r²SCAN's, and its conduction-band bottom 0.38 eV above r²SCAN's, whose gap is 2.39 eV with the supercell's settings. Unless it is said below, a deep level stays put while those edges move, so its depth changes by that edge's shift.", "It isn't known whether the defect can turn negative.", "At a charge of +1, it has 1 O at 1.00 Å. At a charge of 0 the defect has the localised electron. 29% of its orbital is on one As, with 45% in all on five O nearby. The As's 6 bonds to O, of 1.78 to 1.95 Å, lengthen by between 0.01 and 0.25 Å.", "By these energies the crystal can't form from O₂ at 1000 K and 1 bar (−1.10 eV for O), so the growth that needs the least of that gas is taken, whether or not it is the best. From H₂ gas at 1000 K and 1 bar, whatever else that would form, H⁺ costs −2.22 eV with the Fermi level at the valence-band top.", "The following capture's numbers are only for information, and aren't settled, since the energy of one of its two charges isn't. At a charge of 0 the defect can capture a hole from the valence-band top, which frees 3.30 eV. The atoms then move, by 2.3 amu^½ Å in mass-weighted distance, and give 1.30 eV to phonons, so the emission peaks at 2.00 eV. Of that relaxation, 0.34 eV is the correction for the cell's size, mostly for the ions' polarisation beyond it. The motion and its forces are only those within the cell. By the forces that set off that motion, the phonons' mean energy is 77 meV, and so the Huang–Rhys factor is 17. That makes the band 0.75 eV wide at half its height in the cold, and 0.78 eV at 300 K. The two states' parabolas cross 0.77 eV up, which is the classical barrier to capture without light. Any error in HSE06's gap passes into these energies.", "At a charge of 0 the electron is loosely trapped. In our tests such ones came out up to 1.1 eV deeper than in HSE06, so that charge's energy and levels aren't settled.", "These numbers aren't settled, and are only for information. With the Fermi level at the valence-band top, the formation energy came out at 1.52 eV at a charge of 0. A localised carrier's energy is from an orbital of the distorted cell without it, and moves with its band edge from r²SCAN to HSE06. Counted from the valence-band top, the runs put the level (+1/0) at 3.30 eV.", "Steam and hydrogen's other gaseous compounds are counted only as solids at 0 K, so in a crystal that hydrogen reduces easily the true formation energy is higher. With the Fermi level less than 1.77 eV above the valence-band top its energy is below zero, so it would form until it had pushed the Fermi level back."], "on_the_method": {"known_error": "This sort of defect wasn't checked systematically, but donors' levels deeper than 0.1 eV were 0.4 eV from measured ones on average, and anion vacancies' 0.6 eV; formation energies were 0.5 eV off for Schottky and Frenkel pairs, nearly all in halides, and a like calculation of neutral oxygen vacancies was 0.8 eV off."}}, "run_times": {"this_property": ["Our DFT code, r²SCAN single point (28 atoms, 24 k-points): 13 s on 4 vCPUs (AMD EPYC).", "Our DFT code, HSE06 single point (28 atoms, 45 k-points): 75 s on 16 vCPUs (AMD EPYC).", "Our DFT code, r²SCAN single point with band energies (28 atoms, 64 k-points, bands at 4 k-points): 26 s on 4 vCPUs (AMD EPYC).", "Our DFT code, r²SCAN DFPT Γ-point phonons, permittivity and Born charges with their ground state (28 atoms, 54 k-points, further k-points of its own for the field's response): 1.9 min on 16 vCPUs (AMD EPYC).", "pydefect, finite-size charge corrections, 15 runs: 2 to 5 s each on 4 vCPUs (AMD EPYC), summing to 35 s.", "Its runs, timed or not, include those on the perfect crystal, and any on an element, but not those behind its hull of competing phases."]}}